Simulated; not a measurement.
{"formula": "MnTi4Se8", "space_group": "F-43m", "property": "plasma frequency and Fermi velocity", "method": {"name": "r²SCAN", "program": "The DFT code and BoltzTraP2 26.3.1", "known_error": "In our tests on 28 metals, its plasma frequencies missed the measured ones by 13% in the median and were mostly too high, most of all in the magnets Fe and FeSn, at 1.7 and 2.6 times the measured."}, "notes": ["BoltzTraP2 interpolated the bands from 75 irreducible k-points. The sums over the Fermi surface are at 300 K, without spin–orbit coupling. The plasma frequency is Drude's, unscreened. All electrons are taken to have one mean free path λ, which isn't calculated. Correlations that make electrons heavier are left out.", "These are the figures of the magnetic order that is given, and can change much with that order.", "The remaining notes are on the crystal's structure and ground state.", "Without a U, r²SCAN can turn an insulating sulfide or selenide with moments into a metal, as r²SCAN did GaV₄S₈ in our tests, though most such metals had no gap in HSE06 either.", "r²SCAN can give a metal moments that are too large, or that the real one lacks, and can choose the wrong order."], "caution": "The crystal's structure or ground state is in some doubt; see the notes after the results.", "values": {"plasma_frequency_eV": 1.13, "rms_fermi_velocity_1e5_m_per_s": 1.48, "resistivity_times_mean_free_path_1e-16_ohm_m2": 62.6, "spin_polarisation_of_current_percent": 97}, "structure": {"cell": {"a": 10.575}, "sites": [["Mn", "4a", 0, 0, 0], ["Ti", "16e", 0.3844, 0.3844, 0.3844], ["Se", "16e", 0.1346, 0.1346, 0.1346], ["Se", "16e", 0.6233, 0.6233, 0.6233]], "relaxed_in": "r²SCAN", "starting_structure": "a calculated one from the Alexandria database"}, "ground_state": {"method": "r²SCAN", "program": "dft", "energy_above_hull_meV_per_atom": 31, "magnetic_order": "ferromagnetic"}, "notes_on_the_results": {"notes": ["The mean plasma frequency is 1.12 eV for the majority spin and 0.15 eV for the minority spin, which add in squares. In these sums the two spins have 0.50 and 0.01 states per eV and atom, with root-mean-square velocities of 1.47 and 1.68 × 10⁵ m/s. With one relaxation time, the current's spin polarisation is 97%, in favour of the majority spin.", "The remaining notes are on the crystal's structure and ground state.", "The crystal lies 31 meV per atom above another structure of this formula, one built by analogy with a form of FeTi₄Se₈, in space group C2/m.", "A distortion to a lower symmetry strains the crystal by up to 0.4% and shifts atoms by up to 0.05 Å, which is averaged out in the structure that is given."]}, "run_times": {"this_property": ["r²SCAN single point with band energies, 3 runs (13 atoms, 7×7×7 k-mesh, spin-polarised): from 42 s (bands at 40 k-points) to 2.6 min (bands at 320 k-points) on 16 vCPUs (Intel Xeon), summing to 4.4 min.", "BoltzTraP2, band interpolation and Boltzmann transport, 2 runs (13 atoms, 10 bands): 4 s (75 irreducible k-points) and 5 s (40 irreducible k-points) on 4 vCPUs (AMD EPYC).", "Together these used 71 vCPU-minutes."]}}